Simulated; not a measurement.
{"fragment": "cyclo[C(CHC)CCCHCHCH]", "formula": "C8H4", "face": "Mo(321)", "about": "Part of a network of reactions for the thermal atomic layer deposition of Mo on itself. The slab was cut from the crystal at rev-vdW-DF2's lattice (a = 3.149 Å), and is 8.2 Å thick, with its lowest 45% of atoms held. It has narrow (110) terraces, between close-packed steps. In rev-vdW-DF2's tests of this slab with Cl, CO and an adatom, a finer k-mesh than the energies' moved an energy of adsorption by up to 0.02 eV (0.9%), a wider cell (where the site was the same) by 0.010 eV (0.5%), and more held layers by 0.007 eV (0.4%), where the percentages are of those energies' mean size.", "method": "Plane-wave PAW DFT. rev-vdW-DF2 made the structures and vibrations, from starts that learned potentials proposed, and r²SCAN+rVV10, optB88-vdW and RPBE are single points on those structures. optB88-vdW is close kin to rev-vdW-DF2, so their agreement shows little, and RPBE has no dispersion, so it binds large fragments too weakly. A star marks what is adsorbed. Each fragment is alone in its cell on a clean face, where a film that grows is crowded and rough. Energies are electronic, with no zero-point energy unless they say so. The slab is Mo66, with its lowest 30 atoms held, in a cell of 1.11 nm² by 25 Å, with a dipole correction. Its k-mesh is 2×2 shifted for structures and 3×3 for energies, which are extrapolated from a Gaussian smearing of 0.2 eV. Each energy had a search for lower electronic states. rev-vdW-DF2's also tested for a magnet, and the other methods have spin only where it found one. Free molecules and solids were relaxed in rev-vdW-DF2 too, in cells and meshes of their own, and each method has one cutoff for them and the slab. Atoms count as bonded within 1.22 times the sum of their covalent radii plus 0.1 Å, and hollows of different stacking aren't told apart. Wavenumbers are with the slab held still, so by the reduced mass the stretch of a bond to one of its atoms is too low, by up to about half where that atom is much the lighter.", "search": "The learned potential PET-MAD relaxed 112 starts, which were made by docking it at random sites. It then tried 96 changes to the lowest. Another learned potential relaxed 144 more starts. DFT relaxed 5 of the proposed structures.", "known_errors": ["Against 9 binding energies of H, O and small molecules on Ru, Rh and Ir, derived from measurements, the mean absolute error was 0.33 eV (29% of the mean size) in rev-vdW-DF2, 0.49 (43%) in r²SCAN+rVV10, 0.33 (29%) in optB88-vdW and 0.29 (25%) in RPBE. In rev-vdW-DF2, all of them were too strong. RPBE's error is mostly that of NH₃ and two alkanes, which it binds too weakly or not at all. In rev-vdW-DF2, 7 differences between them of over 0.2 eV (0.61 on average) were 25% off, and 100% had the right sign. So rev-vdW-DF2 missed our pass mark (0.2 eV and 25%, with differences under 50% off and 85% right in sign). Trends between faces are barely tested. No measured case had a halogen, a precursor or a large ligand, or was on Mo or a compound.", "A random 75 early fragments were searched again, about three times as hard and from another seed. In rev-vdW-DF2 that found a state over 0.1 eV lower (3% of a mean formation energy) in 6 of them, by at most 0.8 eV. The larger ones among them had had about 50 to 65 starts on PET-MAD, where later ones have 112."], "first_starts_that_became_something_else_on_PET-MAD": {"cyclo[C(CHC)CCCCHCH]* + H*": 2, "cyclo[C(CHC)CCCHCHC]* + H*": 1, "cyclo[C(CC)CCCHCHCH]* + H*": 1, "cyclo[C(CHC)CCCHCCH]* + H*": 1}, "formation_energy_eV": {"reaction": "8 CH4(g) → cyclo[C(CHC)CCCHCHCH]* + 14 H2(g)", "rev-vdW-DF2": 6.14, "r²SCAN+rVV10": 7.13, "optB88-vdW": 6.38, "RPBE": 9.03, "range": "2.89 eV, 40% of their mean size (0.99 eV without RPBE)", "signs": "agree"}, "in_rev-vdW-DF2": {"bonded": "C to 3 Mo (×2); C to 1 Mo (×5); C to 4 Mo", "bonds_to_the_slab_Å": {"C1–Mo(s)": [2.05, 2.13, 2.19], "C2–Mo(s)": [2.58], "C4–Mo(s)": [2.35], "C5–Mo(s)": [2.25, 2.25, 2.42], "C6–Mo(s)": [2.16, 2.3, 2.5, 2.68], "C7–Mo(s)": [2.31], "C9–Mo(s)": [2.39], "C11–Mo(s)": [2.42]}, "own_bonds_Å": {"C1–C2": 1.44, "C2–C4": 1.44, "C4–C5": 1.47, "C5–C6": 1.48, "C6–C7": 1.45, "C7–C9": 1.42, "C4–C11": 1.45, "C9–C11": 1.44}, "bader_charge_e": -2.49, "bader_charges_e": {"C1": -0.83, "C2": -0.16, "C4": -0.1, "C5": -0.53, "C6": -0.54, "C7": -0.15, "C9": -0.14, "C11": -0.19}, "work_function_eV": {"clean": 4.45, "with_it": 4.07}, "d_band_centre_of_the_bonded_atoms_when_clean_eV": -0.2, "largest_move_of_a_slab_atom_Å": 0.15, "wavenumbers_cm-1": "124 214 219 265 273 277 320 394 424 443 498 517 587 613 620 717 729 757 784 817 892 969 991 1077 1102 1156 1164 1229 1279 1310 1387 1401 2971 2993 3017 3086", "poses_and_their_eV_above_it_on_the_structures_mesh": [["C to 3 Mo (×2); C to 1 Mo (×5); C to 4 Mo", 0.0], ["C to 4 Mo (×2); C to 1 Mo (×5); C to 3 Mo", 0.06], ["C to 4 Mo (×2); C to 1 Mo (×5); C to 3 Mo", 0.4], ["C to 3 Mo (×2); C to 2 Mo; C to 1 Mo (×4); C to 4 Mo", 0.48], ["C to 4 Mo (×2); C to 1 Mo (×4); C to 3 Mo; C to 2 Mo", 0.5]], "structure_Å": "C1 0.00 0.00 0.35; C2 -0.43 -1.06 1.23; H3 -1.20 -0.87 1.99; C4 0.51 -2.15 1.39; C5 1.68 -2.12 0.50; C6 2.50 -3.35 0.48; C7 2.43 -4.32 1.56; H8 3.33 -4.89 1.84; C9 1.23 -4.38 2.30; H10 1.10 -5.12 3.10; C11 0.22 -3.38 2.09; H12 -0.66 -3.42 2.74; Mo(s) -1.06 -0.67 -1.44; Mo(s) -0.09 1.80 -0.62; Mo(s) 1.88 -0.18 -0.64; Mo(s) -1.08 -3.26 0.06; Mo(s) 0.90 -2.61 -1.55; Mo(s) 3.83 -2.04 -0.61; Mo(s) 2.97 -4.44 -1.49; Mo(s) 0.90 -5.23 0.10"}, "run_times": ["a search for a fragment's poses with the learned potential PET-MAD (78 atoms): 797 s on 16 vCPUs (Intel Xeon).", "relaxations with a learned potential, and not DFT (78 atoms): 18 s on one shared H100.", "rev-vdW-DF2 relaxation of a slab, 6 runs (66 to 78 atoms): 29 to 322 s each on 16 vCPUs (AMD EPYC, Intel Xeon).", "rev-vdW-DF2 single point on a slab, with a search for lower electronic states, 4 runs (66 to 78 atoms): 16 to 830 s each on 16 vCPUs (AMD EPYC, Intel Xeon).", "r²SCAN+rVV10 single point on a slab, with a search for lower electronic states, 2 runs (66 to 78 atoms): 117 to 182 s each on 16 vCPUs (AMD EPYC).", "optB88-vdW single point on a slab, with a search for lower electronic states, 2 runs (66 to 78 atoms): 36 to 197 s each on 16 vCPUs (AMD EPYC, Intel Xeon).", "RPBE single point on a slab, with a search for lower electronic states, 2 runs (66 to 78 atoms): 34 to 126 s each on 16 vCPUs (AMD EPYC, Intel Xeon).", "rev-vdW-DF2 force constants of an adsorbate by finite differences in the DFT code, 2 runs (78 atoms): 615 to 717 s each on 16 vCPUs (AMD EPYC, Intel Xeon)."]}